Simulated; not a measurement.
{"formula": "TlVSbI6", "space_group": "P312", "property": "relaxed structure and formation energy", "method": {"name": "r²SCAN+U+rVV10 (U = 1 eV on V)", "program": "our DFT code", "known_error": "On oxides and halides with a U in our tests, it missed measured formation enthalpies by 0.03 eV per atom and volumes by 2% on average. Its competing phases and elements may have used any of our builds. Put on one zero, their energies agreed within 0.13 meV per atom in nine of ten, but about one magnetic run in fifty ended in another state."}, "notes": ["A learned potential took the relaxation's first steps, and DFT finished it. No distortion of lower symmetry was looked for, except any that an order of spins or orbitals brings, so the crystal may be unstable against one.", "The values with spin–orbit coupling rest on a further run, with no atom moved and the spins started along c. All the others leave it out. In our tests on six compounds, our DFT code and VASP differed by 0.01 eV per atom on average in the coupling's effect on the formation energy.", "The hull is built from a list of measured and predicted phases of these elements, in the same method. Most of those were relaxed by a learned potential and then loosely by DFT, which in a few left the potential's cell as it was.", "The energies of the metals with a U, and of O₂, F₂ and Cl₂, each have a shift that is fitted to measured formation enthalpies.", "Our list of phases has no other structure of this formula, so none was compared.", "Its gap is called direct or indirect in the zone of the magnetic cell, which is twice as large as the crystal's primitive cell and folds its bands.", "In our tests on five chlorides and bromides, the gap in r²SCAN with a U was up to 1.5 eV too narrow.", "With spin–orbit coupling a gap in r²SCAN+U+rVV10 is usually too narrow, so it needn't be nearer the real one than the gap without.", "r²SCAN+U+rVV10 can choose the wrong magnetic order, or give one to a crystal that really has none."], "caution": "Some of these results are doubtful; see the notes after them.", "values": {"formation_energy_eV_per_atom": -0.541, "energy_above_hull_meV_per_atom": 48, "band_gap_eV": 1.99, "gap_is_direct": false, "least_direct_gap_eV": 2.03, "density_g_per_cm3": 5.17, "volume_Å3_per_atom": 40.64, "magnetic_order": "antiferromagnetic", "kind_of_order_is_decided_in_this_method": true, "net_moment_μB_per_formula_unit": 0.0, "formation_energy_with_spin_orbit_eV_per_atom": -0.508, "band_gap_with_spin_orbit_eV": 1.75, "dimensions_of_bonding": 3, "is_polar": false, "nearest_neighbours_Å": {"V–I": 2.87, "Sb–I": 3.02, "Tl–I": 3.41}, "neighbours": {"Tl": "6 I at 3.41 Å [TlI₆ octahedron]", "V": "6 I at 2.87 Å [VI₆ octahedron, angles 87 to 96°]", "Sb": "6 I at 3.02 Å [SbI₆ octahedron, angles 82 to 96°]", "I": "1 V at 2.87 Å, 1 Sb at 3.02 Å (V–I–Sb 96°) and 1 Tl at 3.41 Å"}, "lowest_mixture_of_other_formulas": [{"formula": "Tl3Sb2I9", "space_group": "P2_1/c", "share_of_atoms": 0.518, "formation_energy_eV_per_atom": -0.533, "structure_is_by_analogy": true}, {"formula": "VI2", "space_group": "P-3m1", "share_of_atoms": 0.333, "formation_energy_eV_per_atom": -0.774, "structure_is_from": "the Materials Project"}, {"formula": "SbI3", "space_group": "R-3", "share_of_atoms": 0.148, "formation_energy_eV_per_atom": -0.367, "structure_is_from": "the Materials Project"}], "energy_above_that_mixture_meV_per_atom": 48}, "structure": {"cell": {"a": 7.562, "c": 7.386}, "sites": [["Tl", "1a", 0, 0, 0], ["V", "1d", "1/3", "2/3", 0.5], ["Sb", "1f", "2/3", "1/3", 0.5], ["I", "6l", 0.0159, 0.374, 0.7301]], "relaxed_in": "r²SCAN+U+rVV10 (U = 1 eV on V)", "before_relaxation": {"source": "a calculated one from the Alexandria database", "space_group": "P312", "cell": {"a": 7.66, "c": 7.631}, "sites": [["Tl", "1a", 0, 0, 0], ["V", "1d", "1/3", "2/3", 0.5], ["Sb", "1f", "2/3", "1/3", 0.5], ["I", "6l", 0.0214, 0.3798, 0.7196]]}}, "notes_on_the_results": {"notes": ["Through its 6 I, Tl shares corners with 6 V and 6 Sb. Through its 6 I, V shares edges with 3 Sb, and corners with 6 Tl. Through its 6 I, Sb shares edges with 3 V, and corners with 6 Tl.", "The formation energy is relative to hcp Tl, V's fitted energy, rhombohedral Sb and solid I₂.", "The spins lie 7.4 Å or more apart and hardly couple, so they would be paramagnetic at all but the lowest temperatures.", "Occupations of the d shells' natural orbitals, out of 1 for each spin, with U = 1 eV on V: V, majority 0.99 × 3, 0.19 × 2 and minority 0.13 × 2, 0.03 × 3.", "Its band edges weren't searched for again with spin–orbit coupling, so its gap with that may be too wide."]}, "run_times": {"relaxation_and_ground_state": ["The learned potential PET-OMat, first guess at the structure, which DFT may not use (9 atoms): 6 s on 4 vCPUs (AMD EPYC).", "Our DFT code, r²SCAN+U+rVV10 single point, 6 runs (spin-polarised): from 18 s (9 atoms, 3×3×3 k-mesh, light settings) to 49 s (18 atoms, 18 k-points, light settings) on 4 vCPUs (Intel Xeon), summing to 3.1 min.", "Our DFT code, r²SCAN+U+rVV10 single point, 2 runs (18 atoms, spin-polarised, light settings): 22 s (32 k-points) and 26 s (24 k-points) on 16 vCPUs (Intel Xeon).", "Our DFT code, r²SCAN+U+rVV10 relaxation, 4 runs (spin-polarised): from 19 s (9 atoms, 5×5×5 k-mesh, 2 steps) to 54 s (18 atoms, 96 k-points, 2 steps) on 16 vCPUs (Intel Xeon), summing to 2.1 min.", "Our DFT code, r²SCAN+U+rVV10 single point (9 atoms, 3×3×3 k-mesh, light settings): 55 s on 4 vCPUs (Intel Xeon).", "Our DFT code, r²SCAN+U+rVV10 single point with band energies, 4 runs (18 atoms, spin-polarised): from 41 s (12 k-points, bands at 14 k-points) to 3.0 min (96 k-points, bands at 61 k-points) on 16 vCPUs (Intel Xeon), summing to 8.0 min.", "Our DFT code, r²SCAN+U+rVV10+SOC single point with band energies (18 atoms, 12 k-points, bands at 14 k-points): 83 s on 16 vCPUs (Intel Xeon).", "Together these used 3.6 vCPU-hours."]}}